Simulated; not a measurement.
{"material": "Pnma Ni₂Si(101) on P6₃/mmc PtSn(10-10)", "family": "joints between two conductors", "design": {"substrate": "PtSn", "film": "Ni2Si", "fit": 1}, "method": "One abrupt interface between two stoichiometric slabs in vacuum, at 0 K, with the film strained to the substrate. Indices are on the axes of each space group's standard setting. Each crystal was relaxed beforehand in r²SCAN+rVV10 in VASP. The learned potential PET-MAD ranked its faces and endings, and with D3 chose the arrangement, and but for magnetic metals and some other magnets set the film's thinning and inner displacements and each slab's far face, which DFT holds as they are. r²SCAN+rVV10 in our DFT code (PAW, 480 eV, dipole correction) relaxed up to 6 Å on each side of the interface, and the same atoms of each slab alone, for up to three pairs of endings. The values are those of the pair with the highest work of separation less the cost of its two cuts, which is the potential's less what the bare slabs gain in DFT.", "check_against_measurements": {"summary": "The works were compared with published values for 30 pairs. The 6 pairs of solid elements, whose values rest on estimated surface energies, were 0.27 J/m² off (root mean square), but the 24 of a metal on a carbide, nitride or boride, mostly measured as liquid drops and then raised by 28% (the median by which the solid metals' calculated surface energies exceed their liquids' measured surface tensions), were 1.3 J/m² too high on average, and their differences hardly beat predicting none (1.15 against 1.26 J/m²). The work functions of 41 faces, nearly all of elements, were 0.31 eV off, and 0.11 eV too low on average. Works between other compounds, and the distance, are unchecked. About a fifth of the library was added after this comparison: most of its magnets, ordered alloys and semimetals, every crystal of over 24 atoms, and those with Pr, Nd or a noble gas.", "properties": {"work of separation": {"bar": "missed, with an error in a change of 1.18 J/m², against a bar of 0.45 and 1.44 for predicting no change", "least_change_taken_as_resolved": "1.45 J/m²"}, "contact potential": {"bar": "missed, with an error in a change of 0.41 eV, against a bar of 0.30 and 0.82 for predicting no change", "least_change_taken_as_resolved": "0.45 eV"}}}, "warnings": ["Nothing tests how far the two crystals would react in time, or whether this interface could be grown. Other faces, endings or oxygen contents can give very different values."], "substrate": {"formula": "PtSn", "space_group": "P6_3/mmc", "lattice_lengths_A": [4.128, 4.128, 5.466], "face": "(10-10)", "cells_in_the_ending": 1, "outer_planes_before_relaxing": "Sn, Pt₂ at 1.2 Å, Sn at 2.4 Å", "on_the_relaxed_bare_face": "each element's outermost atom lies at a depth of 0.0 Å for Sn and 1.1 Å for Pt", "bare_work_function_eV": 4.52}, "film": {"formula": "Ni2Si", "space_group": "Pnma", "lattice_lengths_A": [4.913, 3.698, 6.996], "face": "(101)", "cells_in_the_ending": 1, "outer_planes_before_relaxing": "NiSi, Ni₂ at 0.5 Å, NiSi at 1.0 Å, NiSi at 2.1 Å", "on_the_relaxed_bare_face": "each element's outermost atom lies at a depth of 0.0 Å for Ni and 0.2 Å for Si", "note": "The lattice lengths are the unstrained crystal's, and the bare levels the strained film's.", "bare_work_function_eV": 5.0}, "fit": "3 cells of Ni₂Si(101) on 4 of PtSn(10-10), with [10-1] along [1-210], in 90.3 Å² and 172 atoms; the film is strained by −1.5% and −3.4% in the plane and +3.3% along its normal", "values": {"work_of_separation_J_per_m2": 2.34, "shortest_distance_across_A": 2.45, "contact_potential_eV": 0.49}, "standard_errors": {"work_of_separation_J_per_m2": 0.06, "contact_potential_eV": 0.03, "shortest_distance_across_A": 0.03}, "definitions": {"work_of_separation_J_per_m2": "The energy to part the interface into two relaxed slabs, with the film still strained.", "shortest_distance_across_A": "The shortest distance between an atom of the substrate and one of the film.", "contact_potential_eV": "The film's work function less the substrate's, on the bare faces that join.", "standard_errors": "Rough allowances for tied endings, a field in a slab, charge in r²SCAN's bands or a semimetal's gap on the k-mesh. They aren't statistical, and leave out the method's own error."}, "search": ["the learned potential PET-MAD, with D3's dispersion, relaxed 30 placings of 3 pairs of endings, and has a work of separation of 2.46 J/m² for this one", "PtSn ends, before relaxing and in one cell of its face, in Sn, Pt₂ at 1.2 Å, Sn at 2.4 Å", "Ni₂Si ends, before relaxing and in one cell of its face, in NiSi, Ni₂ at 0.5 Å, NiSi at 1.0 Å, NiSi at 2.1 Å"], "other_endings": ["in the same DFT with Ni₂Si ending in NiSi, Ni₂Si at 0.7 Å, Ni at 1.2 Å, NiSi at 2.2 Å, which ranks 0.04 J/m² behind: contact potential +0.54 eV and work of separation 2.21 J/m², with a bare work function of 5.06 eV for Ni₂Si and Si–Pt nearest across (its joined cell's furthest atom, of Sn, moved 0.95 Å)", "in the same DFT with Ni₂Si ending in Ni₂Si, NiSi at 0.8 Å, NiSi at 1.8 Å, Ni₂Si at 2.4 Å, which ranks 0.48 J/m² behind: contact potential +0.43 eV and work of separation 2.03 J/m², with a bare work function of 4.95 eV for Ni₂Si and Ni–Sn nearest across (its joined cell's furthest atom, of Sn, moved 0.52 Å)", "another pair of endings ties with the first, in this ranking or in the potential's alone, so its values could have come first"], "bonding": "shortest distance across 2.45 Å (Ni–Sn, the film's atom first); contacts within 1.17 times their covalent radii and 0.7 Å of both atoms' shortest: Ni–Sn 11.1 per nm² at 2.45–2.78 Å, Si–Pt 4.4 per nm² at 2.55–2.59 Å, Ni–Pt 7.8 per nm² at 2.72–3.04 Å, Si–Sn 3.3 per nm² at 2.76–2.92 Å", "structure": {"cell_A": [[8.256, 0.0, 0.0], [0.0, 10.933, 0.0], [0.0, 0.0, 38.4]], "symbols": "Sn Pt Pt Sn Sn Pt Pt Sn Sn Pt Pt Sn Sn Pt Pt Sn Sn Pt Pt Sn Sn Pt Pt Sn Sn Pt Pt Sn Sn Pt Pt Sn Sn Pt Pt Sn Sn Pt Pt Sn Sn Pt Pt Sn Sn Pt Pt Sn Sn Pt Pt Sn Sn Pt Pt Sn Sn Pt Pt Sn Sn Pt Pt Sn Ni Si Ni Ni Ni Si Si Ni Ni Ni Si Ni Ni Si Ni Ni Ni Si Si Ni Ni Ni Si Ni Ni Si Ni Ni Ni Si Si Ni Ni Ni Si Ni Ni Si Ni Ni Ni Si Si Ni Ni Ni Si Ni Ni Si Ni Ni Ni Si Si Ni Ni Ni Si Ni Ni Si Ni Ni Ni Si Si Ni Ni Ni Si Ni Ni Si Ni Ni Ni Si Si Ni Ni Ni Si Ni Ni Si Ni Ni Ni Si Si Ni Ni Ni Si Ni Ni Si Ni Ni Ni Si Si Ni Ni Ni Si Ni", "substrate_atoms": 64, "positions_from_the_learned_potential_A": [[8.25, 1.37, 6.58], [2.06, 10.92, 7.64], [2.06, 2.76, 7.64], [4.13, 4.1, 8.78], [2.07, 1.37, 9.98], [8.25, 10.93, 11.15], [8.26, 2.73, 11.16], [2.06, 4.1, 12.33], [0.0, 1.37, 13.52], [2.07, 10.92, 14.67], [2.08, 2.74, 14.68], [4.13, 4.12, 15.97], [2.1, 1.37, 16.99], [0.02, 0.05, 18.08], [0.02, 2.68, 18.06], [1.97, 4.02, 19.18], [8.25, 6.84, 6.58], [2.06, 5.45, 7.64], [2.06, 8.22, 7.64], [4.13, 9.57, 8.78], [2.07, 6.84, 9.98], [8.25, 5.47, 11.15], [8.26, 8.2, 11.16], [2.06, 9.57, 12.33], [0.0, 6.83, 13.52], [2.09, 5.47, 14.72], [2.08, 8.19, 14.72], [4.13, 9.54, 15.94], [2.12, 6.83, 17.12], [8.25, 5.5, 18.21], [8.25, 8.16, 18.29], [1.98, 9.66, 19.18], [4.13, 1.37, 6.58], [6.19, 10.92, 7.64], [6.19, 2.76, 7.64], [8.25, 4.1, 8.78], [6.19, 1.37, 9.98], [4.13, 10.93, 11.15], [4.13, 2.73, 11.16], [6.19, 4.1, 12.33], [4.13, 1.37, 13.52], [6.18, 10.92, 14.68], [6.17, 2.74, 14.69], [0.0, 4.13, 15.82], [6.13, 1.37, 17.02], [4.09, 0.02, 18.29], [4.11, 2.69, 18.36], [6.28, 4.0, 19.17], [4.13, 6.84, 6.58], [6.19, 5.45, 7.64], [6.19, 8.22, 7.64], [8.25, 9.57, 8.78], [6.19, 6.84, 9.98], [4.13, 5.47, 11.15], [4.13, 8.2, 11.16], [6.19, 9.57, 12.33], [4.13, 6.83, 13.52], [6.17, 5.47, 14.72], [6.17, 8.2, 14.72], [8.26, 9.52, 15.85], [6.15, 6.84, 17.11], [4.15, 5.48, 18.5], [4.14, 8.16, 18.49], [6.24, 9.68, 19.15], [5.88, 1.29, 31.82], [1.38, 3.11, 31.62], [2.6, 1.29, 31.41], [4.34, 3.11, 31.46], [0.11, 1.29, 31.16], [6.82, 3.11, 31.0], [4.42, 1.29, 30.08], [2.76, 3.11, 29.63], [6.66, 1.29, 29.35], [0.18, 3.11, 29.35], [1.49, 1.29, 29.2], [5.04, 3.11, 28.79], [3.43, 1.29, 27.94], [6.96, 3.11, 27.62], [0.02, 1.28, 27.42], [1.81, 3.11, 27.36], [5.75, 1.29, 26.97], [4.08, 3.12, 26.72], [1.8, 1.29, 25.98], [0.07, 3.11, 25.66], [4.0, 1.29, 25.24], [5.79, 3.12, 25.21], [7.1, 1.29, 25.06], [2.38, 3.1, 24.7], [0.77, 1.28, 23.91], [4.3, 3.09, 23.46], [5.65, 1.29, 23.33], [7.43, 3.11, 23.27], [3.05, 1.29, 22.91], [1.39, 3.03, 22.58], [7.34, 1.29, 21.75], [5.64, 2.97, 21.48], [1.46, 1.28, 20.99], [3.21, 3.1, 21.22], [4.29, 1.29, 20.5], [8.09, 3.11, 20.75], [5.88, 4.93, 31.82], [1.38, 6.76, 31.62], [2.6, 4.93, 31.41], [4.34, 6.76, 31.46], [0.11, 4.93, 31.16], [6.82, 6.76, 31.0], [4.42, 4.93, 30.08], [2.76, 6.76, 29.63], [6.66, 4.93, 29.35], [0.18, 6.76, 29.35], [1.49, 4.93, 29.2], [5.04, 6.76, 28.79], [3.43, 4.94, 27.94], [6.96, 6.75, 27.62], [0.02, 4.93, 27.42], [1.81, 6.75, 27.36], [5.75, 4.93, 26.97], [4.08, 6.76, 26.72], [1.78, 4.93, 25.96], [0.07, 6.75, 25.65], [4.01, 4.93, 25.25], [5.82, 6.76, 25.24], [7.12, 4.93, 25.03], [2.39, 6.75, 24.72], [0.8, 4.92, 23.87], [4.34, 6.76, 23.52], [5.63, 4.91, 23.28], [7.46, 6.76, 23.29], [3.1, 4.97, 22.96], [1.45, 6.76, 22.59], [7.32, 4.96, 21.78], [5.69, 6.75, 21.57], [1.35, 4.93, 21.35], [3.13, 6.76, 20.95], [4.43, 4.96, 21.05], [8.11, 6.74, 20.62], [5.88, 8.58, 31.82], [1.38, 10.4, 31.62], [2.6, 8.58, 31.41], [4.34, 10.4, 31.46], [0.11, 8.58, 31.16], [6.82, 10.4, 31.0], [4.42, 8.58, 30.08], [2.76, 10.4, 29.63], [6.66, 8.58, 29.35], [0.18, 10.4, 29.35], [1.49, 8.58, 29.2], [5.04, 10.4, 28.79], [3.43, 8.58, 27.94], [6.96, 10.4, 27.62], [0.02, 8.57, 27.42], [1.81, 10.4, 27.36], [5.75, 8.58, 26.97], [4.08, 10.41, 26.72], [1.78, 8.58, 25.96], [0.07, 10.39, 25.66], [4.01, 8.58, 25.25], [5.79, 10.39, 25.21], [7.12, 8.58, 25.02], [2.37, 10.41, 24.7], [0.81, 8.59, 23.86], [4.3, 10.42, 23.48], [5.63, 8.6, 23.28], [7.44, 10.39, 23.27], [3.1, 8.54, 22.94], [1.39, 10.47, 22.57], [7.29, 8.54, 21.74], [5.65, 10.54, 21.5], [1.35, 8.58, 21.3], [3.23, 10.41, 21.24], [4.46, 8.55, 21.01], [8.08, 10.39, 20.75]], "relaxed_positions_A": [[8.25, 1.37, 6.58], [2.06, 10.92, 7.64], [2.06, 2.76, 7.64], [4.13, 4.1, 8.78], [2.07, 1.37, 9.98], [8.25, 10.93, 11.15], [8.26, 2.73, 11.16], [2.06, 4.1, 12.33], [0.0, 1.37, 13.52], [2.07, 10.93, 14.68], [2.08, 2.74, 14.68], [4.12, 4.11, 15.98], [2.09, 1.37, 17.02], [0.0, 0.05, 18.07], [0.01, 2.69, 18.05], [1.93, 4.08, 19.2], [8.25, 6.84, 6.58], [2.06, 5.45, 7.64], [2.06, 8.22, 7.64], [4.13, 9.57, 8.78], [2.07, 6.84, 9.98], [8.25, 5.47, 11.15], [8.26, 8.2, 11.16], [2.06, 9.57, 12.33], [0.0, 6.83, 13.52], [2.08, 5.48, 14.72], [2.07, 8.19, 14.72], [4.11, 9.54, 15.95], [2.11, 6.84, 17.14], [8.21, 5.5, 18.17], [8.21, 8.16, 18.22], [1.93, 9.6, 19.21], [4.13, 1.37, 6.58], [6.19, 10.92, 7.64], [6.19, 2.76, 7.64], [8.25, 4.1, 8.78], [6.19, 1.37, 9.98], [4.13, 10.93, 11.15], [4.13, 2.73, 11.16], [6.19, 4.1, 12.33], [4.13, 1.37, 13.52], [6.17, 10.93, 14.7], [6.16, 2.74, 14.7], [-0.0, 4.13, 15.81], [6.1, 1.37, 17.05], [4.07, 0.02, 18.32], [4.07, 2.7, 18.39], [6.27, 3.98, 19.17], [4.13, 6.84, 6.58], [6.19, 5.45, 7.64], [6.19, 8.22, 7.64], [8.25, 9.57, 8.78], [6.19, 6.84, 9.98], [4.13, 5.47, 11.15], [4.13, 8.2, 11.16], [6.19, 9.57, 12.33], [4.13, 6.83, 13.52], [6.17, 5.47, 14.72], [6.18, 8.19, 14.72], [8.25, 9.53, 15.84], [6.11, 6.84, 17.12], [4.12, 5.47, 18.47], [4.11, 8.18, 18.48], [6.24, 9.68, 19.16], [5.99, 1.29, 31.89], [1.48, 3.12, 31.69], [2.7, 1.29, 31.48], [4.44, 3.12, 31.53], [0.21, 1.29, 31.23], [6.92, 3.12, 31.07], [4.52, 1.29, 30.15], [2.86, 3.12, 29.7], [6.76, 1.29, 29.42], [0.28, 3.12, 29.42], [1.59, 1.29, 29.27], [5.15, 3.12, 28.86], [3.53, 1.29, 28.01], [7.06, 3.11, 27.69], [0.12, 1.29, 27.49], [1.91, 3.11, 27.43], [5.85, 1.29, 27.04], [4.18, 3.12, 26.79], [1.83, 1.29, 26.0], [0.12, 3.11, 25.72], [4.04, 1.29, 25.33], [5.86, 3.12, 25.26], [7.16, 1.29, 25.06], [2.44, 3.11, 24.75], [0.84, 1.29, 23.93], [4.35, 3.1, 23.53], [5.7, 1.3, 23.37], [7.49, 3.13, 23.29], [3.15, 1.3, 22.92], [1.44, 3.06, 22.63], [7.33, 1.29, 21.73], [5.63, 2.97, 21.52], [1.44, 1.28, 21.12], [3.2, 3.15, 21.21], [4.23, 1.3, 20.53], [8.1, 3.12, 20.77], [5.99, 4.94, 31.89], [1.48, 6.76, 31.69], [2.7, 4.94, 31.48], [4.44, 6.76, 31.53], [0.21, 4.94, 31.23], [6.92, 6.76, 31.07], [4.52, 4.94, 30.15], [2.86, 6.76, 29.7], [6.76, 4.94, 29.42], [0.28, 6.76, 29.42], [1.59, 4.94, 29.27], [5.15, 6.76, 28.86], [3.53, 4.94, 28.01], [7.06, 6.75, 27.69], [0.12, 4.93, 27.49], [1.91, 6.76, 27.43], [5.85, 4.94, 27.04], [4.18, 6.76, 26.79], [1.82, 4.93, 26.0], [0.12, 6.75, 25.72], [4.05, 4.94, 25.33], [5.89, 6.76, 25.3], [7.17, 4.93, 25.02], [2.44, 6.76, 24.77], [0.87, 4.93, 23.92], [4.4, 6.76, 23.63], [5.67, 4.9, 23.32], [7.52, 6.76, 23.29], [3.17, 4.98, 22.96], [1.51, 6.77, 22.65], [7.26, 4.98, 21.73], [5.66, 6.76, 21.65], [1.32, 4.96, 21.41], [3.13, 6.76, 20.98], [4.46, 4.98, 20.99], [8.1, 6.76, 20.58], [5.99, 8.58, 31.89], [1.48, 10.4, 31.69], [2.7, 8.58, 31.48], [4.44, 10.4, 31.53], [0.21, 8.58, 31.23], [6.92, 10.4, 31.07], [4.52, 8.58, 30.15], [2.86, 10.4, 29.7], [6.76, 8.58, 29.42], [0.28, 10.4, 29.42], [1.59, 8.58, 29.27], [5.15, 10.4, 28.86], [3.53, 8.58, 28.01], [7.06, 10.4, 27.69], [0.12, 8.57, 27.49], [1.91, 10.4, 27.43], [5.85, 8.58, 27.04], [4.18, 10.41, 26.79], [1.82, 8.58, 26.0], [0.12, 10.4, 25.72], [4.05, 8.59, 25.33], [5.86, 10.4, 25.26], [7.17, 8.58, 25.02], [2.43, 10.41, 24.74], [0.87, 8.59, 23.92], [4.35, 10.42, 23.54], [5.67, 8.61, 23.32], [7.49, 10.38, 23.29], [3.18, 8.53, 22.94], [1.44, 10.45, 22.63], [7.25, 8.53, 21.71], [5.64, 10.56, 21.54], [1.32, 8.57, 21.38], [3.21, 10.38, 21.24], [4.48, 8.54, 20.97], [8.09, 10.39, 20.77]], "largest_force_eV_per_A": 0.025}, "run_times": ["structure search with the learned potential PET-MAD and D3 (172 atoms): 333 s on 16 vCPUs (AMD EPYC).", "r²SCAN+rVV10 relaxation of a slab in our DFT code, 7 runs (64 to 172 atoms): 111 to 613 s each on 16 vCPUs (AMD EPYC).", "r²SCAN+rVV10 single point of a slab in our DFT code, 3 runs (172 atoms): 279 to 374 s each on 60 vCPUs (AMD EPYC).", "r²SCAN+rVV10 single point of a slab in our DFT code, 4 runs (64 to 108 atoms): 68 to 254 s each on 16 vCPUs (AMD EPYC)."]}